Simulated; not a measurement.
{"material": "amorphous SiO₂/largely crystalline HfO₂ with an oxide layer of 75% Be and 25% Tb", "family": "dipole layers between amorphous silica and largely crystalline hafnia", "design": {"dopant": "Be", "codopant": "Tb", "share": 25}, "added_cations_1e14_per_cm2": {"Be": 5.44, "Tb": 1.81}, "method": "Learned potentials made this structure. NEP89 quenched the two films, and PET-MAD relaxed them, and then, with every mass set to 25 u, melted the middle of the stack at 5000 K, held it at 3200 K for 4.5 ps, cooled it to 1400 K in 9 ps and then to 100 K, and relaxed it. r²SCAN in our DFT code at 500 eV (PAW, Γ point, dipole correction) then relaxed it for up to 12 steps, towards 0.12 eV/Å. Atoms tagged 0 stayed where the potentials put them, and those tagged 2 moved as one body. The undoped stacks' and crystalline oxides' values were calculated beforehand in our DFT code, with the same PAW files. A threshold shift is the vacuum step of a blank, which is the same stack with a layer of HfO₂, less this stack's. The learned potential is poor for open 4f shells, so it melted Y in place of Tb, and only the DFT relaxation tells the two apart. There Tb is trivalent, with its 4f electrons held in the core, so their levels are left out of the gap.", "check_against_measurements": "This method missed its check: for six elements, differences between mean shifts were 0.32 V off, where 0.25 was allowed and predicting no change gives 0.44. That supports a large change's direction, and not its size. The other quantities are unchecked. No measured shift was compared for Be. No measured shift was compared for Tb.", "limits": "There is no silicon channel, gate metal or fixed charge, and the layer was put at the interface by hand. The potentials have no explicit long-range electrostatics. PET-MAD's energies favour large dipoles more than r²SCAN's do, so it probably exaggerates differences between layers. The slab's free faces can set its gap. The melt's height is fixed by an assumed volume for each oxide, which the added thickness mostly repeats.", "note": "This is one small glass. Its step scatters from glass to glass by 0.6 to 1.2 V, depending on the layer, so only the mean of many is a prediction. A state's shares are as our DFT code divides it among the atoms, and another division would give other shares.", "caution": "Some of these results are doubtful; see the notes after them.", "zero_of_the_shifts": "The blank only adds HfO₂ to HfO₂, which should shift nothing, yet its vacuum step lies 0.26 ± 0.05 V from that of the stack with no layer, for an unknown cause. So the zero of these shifts is unsure by about that much, and those from the blank were mostly more negative than the measured ones. This layer's mean shift is negative from the blank and positive from the stack with no layer, so the calculation doesn't show which way it moves a threshold.", "threshold_shift_of_all_cells_V": {"mean": -0.131, "standard_error": 0.073, "cells": 128, "mean_from_the_stack_with_no_layer": 0.133}, "r2SCAN": {"vacuum_step_hafnia_less_silica_eV": -1.863, "slab_gap_eV": 4.063, "highest_filled_state_shares": {"O": 0.95, "Si": 0.03, "Hf": 0.01, "Be": 0.01, "Tb": 0.01}, "lowest_empty_state_shares": {"O": 0.4, "Si": 0.0, "Hf": 0.6, "Be": 0.0, "Tb": 0.0}, "threshold_shift_V": 0.073, "largest_force_left_eV_per_angstrom": 0.049, "dopants": {"Be": {"effective_coordination_number": 3.37, "oxygen_bond_angstrom": 1.589, "share_of_its_oxygens_on_Si": 0.39, "share_of_its_oxygens_on_Hf": 0.56}, "Tb": {"effective_coordination_number": 4.34, "oxygen_bond_angstrom": 2.232, "share_of_its_oxygens_on_Si": 0.7, "share_of_its_oxygens_on_Hf": 0.5}}, "Si_O_Si_bridges": 42, "oxygens_on_one_Si": 12, "O_O_bonds": 0}, "structure_from_the_learned_potentials": {"cell_angstrom": [10.5, 10.5, 28.0], "elements": "O O Si O Si O Si O O O O Si O Si O O Si O O O O O O Si O O O O Si O O O Si Si Si O O Si O O Si O Si O O Si Si O O Si O Si Si O Si Si O O O O O O O O O O O Si O O Si Si Hf O O Hf O Hf Hf O O O O O O Hf O Hf O O O O O Hf Hf O Hf Hf O O Hf Hf O O Hf Hf Hf O O Hf O Hf O O O O O O Hf Hf O O O Hf O Hf O O O O O O O O O O O O Hf O O O Hf Hf O O Be O Be Be O Be Be Tb O Tb O O O Be O", "tags": "11100011000100101010111111001111011110100100110001010000101110011011010122222211221222221121222212211121121121211122221212121121112111112112112111111111111111111", "positions_angstrom": [[7.958, 3.384, 10.316], [3.544, 5.339, 10.358], [6.046, 2.612, 15.768], [10.055, 2.446, 9.049], [4.059, 4.326, 6.099], [10.076, 6.903, 7.891], [0.468, 6.603, 11.07], [8.284, 1.73, 12.579], [9.13, 8.247, 6.012], [6.52, 6.773, 7.854], [8.006, 0.011, 5.944], [4.363, 8.813, 10.738], [5.602, 4.932, 6.033], [1.937, 6.441, 5.791], [1.35, 7.106, 9.799], [5.473, 0.71, 6.682], [7.133, 5.747, 12.106], [7.048, 4.171, 8.086], [4.494, 2.145, 15.604], [9.766, 10.467, 7.797], [9.196, 0.496, 10.355], [5.504, 8.038, 9.885], [3.393, 9.631, 9.671], [2.992, 0.698, 9.518], [5.091, 3.533, 9.537], [7.948, 7.21, 12.34], [3.003, 5.303, 5.253], [2.064, 6.485, 7.416], [9.249, 0.619, 12.017], [0.045, 3.116, 11.328], [1.885, 2.363, 14.422], [8.298, 4.657, 12.474], [3.913, 1.186, 6.526], [8.672, 8.352, 11.341], [6.626, 4.08, 9.646], [5.074, 9.934, 11.685], [6.208, 3.923, 16.846], [9.46, 9.825, 6.307], [6.605, 5.466, 10.591], [7.665, 1.368, 8.139], [1.809, 9.397, 6.049], [8.092, 8.058, 9.875], [6.841, 5.403, 7.031], [6.835, 9.361, 8.058], [8.529, 9.638, 12.302], [0.866, 2.547, 9.982], [6.793, 7.977, 8.913], [0.389, 10.054, 5.523], [3.007, 0.001, 5.816], [4.402, 0.864, 12.076], [3.948, 2.685, 5.807], [3.574, 4.22, 9.218], [1.074, 7.456, 8.252], [0.328, 6.162, 5.486], [9.141, 1.09, 8.813], [9.542, 6.713, 6.364], [3.071, 0.506, 13.088], [3.537, 4.511, 7.58], [3.864, 1.473, 10.662], [6.98, 2.851, 14.542], [2.123, 3.444, 9.495], [3.166, 1.264, 7.971], [1.465, 8.93, 7.611], [9.877, 5.456, 10.624], [3.606, 7.822, 11.723], [2.218, 7.992, 5.287], [10.214, 7.994, 11.398], [9.19, 4.055, 11.196], [8.254, 5.712, 6.251], [1.468, 1.029, 10.01], [6.946, 0.243, 7.188], [1.544, 0.931, 13.766], [9.756, 8.741, 22.31], [2.752, 2.243, 20.741], [8.001, 4.647, 22.736], [8.004, 0.833, 21.221], [9.75, 2.246, 20.738], [4.503, 0.833, 21.224], [4.342, 5.21, 17.252], [6.007, 9.56, 17.425], [2.752, 7.491, 20.724], [1.004, 9.885, 22.742], [8.025, 8.867, 18.85], [8.007, 9.89, 22.742], [9.754, 4.964, 20.922], [6.254, 8.742, 22.314], [6.252, 10.218, 20.932], [1.006, 6.079, 21.204], [2.356, 1.488, 16.868], [7.911, 3.617, 18.836], [4.5, 9.889, 22.747], [0.938, 8.941, 18.514], [9.759, 7.492, 20.722], [2.754, 3.497, 22.322], [6.253, 3.5, 22.317], [8.002, 2.204, 22.693], [2.686, 2.516, 18.575], [9.752, 3.498, 22.32], [9.755, 10.218, 20.926], [7.924, 1.067, 19.092], [5.812, 7.021, 14.961], [7.993, 5.107, 17.463], [4.505, 2.202, 22.698], [6.266, 6.54, 17.02], [6.18, 7.847, 18.671], [1.004, 0.832, 21.22], [9.801, 2.565, 18.595], [0.865, 6.409, 18.99], [1.004, 7.443, 22.68], [9.765, 7.758, 18.585], [1.004, 4.641, 22.738], [1.003, 5.208, 17.057], [1.516, 10.338, 15.043], [4.494, 8.839, 19.241], [6.254, 4.965, 20.916], [8.007, 7.449, 22.675], [6.249, 2.244, 20.737], [2.756, 4.962, 20.924], [2.745, 7.904, 18.65], [8.004, 6.082, 21.202], [4.482, 5.601, 15.296], [4.505, 4.646, 22.738], [8.004, 6.323, 19.054], [2.754, 8.74, 22.312], [9.722, 1.112, 17.166], [7.954, 10.362, 17.468], [1.0, 2.198, 22.694], [4.584, 6.348, 19.021], [4.776, 8.592, 14.772], [6.695, 1.509, 16.851], [6.256, 7.494, 20.723], [10.051, 7.459, 14.31], [1.032, 1.102, 19.037], [7.779, 7.594, 15.042], [9.522, 9.088, 16.734], [1.037, 3.658, 18.716], [4.507, 7.448, 22.675], [9.544, 6.556, 16.933], [6.177, 2.472, 18.667], [2.754, 10.216, 20.928], [2.728, 6.513, 17.236], [4.566, 1.024, 18.96], [4.504, 6.08, 21.203], [0.967, 10.482, 17.135], [0.256, 0.68, 12.767], [9.671, 4.04, 17.096], [4.554, 10.049, 18.256], [5.872, 5.968, 13.084], [2.772, 2.628, 15.715], [8.644, 7.527, 13.798], [1.088, 5.553, 15.172], [9.322, 7.721, 15.757], [0.616, 6.383, 14.013], [3.824, 10.361, 15.371], [5.48, 1.77, 12.779], [3.536, 5.9, 12.353], [3.132, 9.576, 17.34], [1.239, 6.164, 12.454], [2.723, 3.915, 16.806], [6.936, 2.098, 13.201], [4.471, 3.605, 18.7]]}, "structure_after_r2SCAN": {"cell_angstrom": [10.5, 10.5, 28.0], "elements": "O O Si O Si O Si O O O O Si O Si O O Si O O O O O O Si O O O O Si O O O Si Si Si O O Si O O Si O Si O O Si Si O O Si O Si Si O Si Si O O O O O O O O O O O Si O O Si Si Hf O O Hf O Hf Hf O O O O O O Hf O Hf O O O O O Hf Hf O Hf Hf O O Hf Hf O O Hf Hf Hf O O Hf O Hf O O O O O O Hf Hf O O O Hf O Hf O O O O O O O O O O O O Hf O O O Hf Hf O O Be O Be Be O Be Be Tb O Tb O O O Be O", "tags": "11100011000100101010111111001111011110100100110001010000101110011011010122222211221222221121222212211121121121211122221212121121112111112112112111111111111111111", "positions_angstrom": [[7.931, 3.313, 10.307], [3.542, 5.244, 10.384], [5.742, 2.543, 15.485], [10.055, 2.446, 9.049], [4.059, 4.326, 6.099], [10.076, 6.903, 7.891], [0.402, 6.575, 10.996], [8.176, 1.643, 12.581], [9.13, 8.247, 6.012], [6.52, 6.773, 7.854], [8.006, 0.011, 5.944], [4.301, 8.722, 10.688], [5.602, 4.932, 6.033], [1.937, 6.441, 5.791], [1.348, 7.092, 9.79], [5.473, 0.71, 6.682], [7.088, 5.679, 12.012], [7.048, 4.171, 8.086], [4.188, 2.104, 15.344], [9.766, 10.467, 7.797], [9.1, 0.464, 10.318], [5.511, 8.001, 9.886], [3.359, 9.576, 9.621], [2.964, 0.65, 9.487], [5.081, 3.447, 9.497], [7.826, 7.17, 12.201], [3.003, 5.303, 5.253], [2.064, 6.485, 7.416], [9.105, 0.539, 11.958], [0.036, 3.113, 11.318], [1.638, 2.225, 14.208], [8.294, 4.646, 12.412], [3.913, 1.186, 6.526], [8.625, 8.3, 11.266], [6.606, 4.009, 9.615], [5.004, 9.826, 11.653], [5.839, 3.794, 16.619], [9.46, 9.825, 6.307], [6.591, 5.412, 10.502], [7.665, 1.368, 8.139], [1.809, 9.397, 6.049], [8.136, 8.021, 9.782], [6.841, 5.403, 7.031], [6.835, 9.361, 8.058], [8.394, 9.559, 12.237], [0.866, 2.524, 9.982], [6.793, 7.977, 8.913], [0.389, 10.054, 5.523], [3.007, 0.001, 5.816], [4.311, 0.735, 12.03], [3.948, 2.685, 5.807], [3.574, 4.17, 9.21], [1.074, 7.456, 8.252], [0.328, 6.162, 5.486], [9.141, 1.09, 8.813], [9.542, 6.713, 6.364], [2.936, 0.377, 12.964], [3.537, 4.511, 7.58], [3.84, 1.413, 10.634], [6.749, 2.959, 14.359], [2.114, 3.404, 9.466], [3.166, 1.264, 7.971], [1.465, 8.93, 7.611], [9.827, 5.428, 10.511], [3.52, 7.726, 11.64], [2.218, 7.992, 5.287], [10.166, 7.969, 11.354], [9.177, 4.035, 11.134], [8.254, 5.712, 6.251], [1.443, 0.994, 9.992], [6.946, 0.243, 7.188], [1.381, 0.776, 13.588], [9.373, 8.526, 21.997], [2.369, 2.029, 20.428], [7.618, 4.433, 22.423], [7.622, 0.619, 20.908], [9.367, 2.031, 20.425], [4.12, 0.619, 20.911], [3.955, 5.056, 16.91], [5.614, 9.412, 17.131], [2.37, 7.277, 20.411], [0.621, 9.671, 22.429], [7.659, 8.679, 18.509], [7.624, 9.675, 22.429], [9.371, 4.75, 20.609], [5.872, 8.528, 22.001], [5.87, 10.004, 20.619], [0.623, 5.864, 20.891], [2.083, 1.309, 16.62], [7.536, 3.416, 18.552], [4.118, 9.674, 22.434], [0.608, 8.743, 18.269], [9.376, 7.277, 20.409], [2.372, 3.282, 22.009], [5.87, 3.286, 22.004], [7.619, 1.989, 22.38], [2.334, 2.35, 18.302], [9.369, 3.283, 22.007], [9.372, 10.004, 20.613], [7.549, 0.859, 18.768], [5.587, 6.938, 14.751], [7.629, 4.916, 17.194], [4.122, 1.987, 22.385], [5.943, 6.388, 16.74], [5.82, 7.682, 18.382], [0.621, 0.618, 20.907], [9.421, 2.367, 18.285], [0.496, 6.204, 18.704], [0.621, 7.228, 22.367], [9.425, 7.581, 18.309], [0.621, 4.427, 22.425], [0.617, 5.004, 16.799], [1.302, 10.166, 14.83], [4.142, 8.65, 18.996], [5.871, 4.75, 20.603], [7.624, 7.235, 22.362], [5.866, 2.03, 20.424], [2.373, 4.747, 20.611], [2.402, 7.705, 18.359], [7.622, 5.868, 20.889], [4.144, 5.533, 14.958], [4.122, 4.431, 22.425], [7.632, 6.132, 18.77], [2.371, 8.526, 21.999], [9.379, 0.931, 16.861], [7.614, 10.183, 17.141], [0.617, 1.984, 22.382], [4.201, 6.17, 18.685], [4.523, 8.464, 14.51], [6.367, 1.361, 16.501], [5.873, 7.28, 20.41], [9.802, 7.352, 14.156], [0.666, 0.903, 18.736], [7.513, 7.63, 14.865], [9.267, 8.931, 16.501], [0.658, 3.453, 18.427], [4.124, 7.234, 22.362], [9.182, 6.381, 16.671], [5.796, 2.286, 18.362], [2.371, 10.002, 20.615], [2.338, 6.343, 16.922], [4.199, 0.828, 18.667], [4.121, 5.866, 20.89], [0.654, 10.288, 16.881], [0.126, 0.544, 12.586], [9.293, 3.849, 16.821], [4.184, 9.85, 18.01], [5.817, 5.854, 12.972], [2.497, 2.477, 15.484], [8.412, 7.557, 13.646], [0.692, 5.296, 14.928], [9.046, 7.586, 15.56], [0.346, 6.256, 13.84], [3.628, 10.239, 15.221], [5.383, 1.589, 12.802], [3.398, 5.817, 12.396], [2.788, 9.382, 17.105], [1.11, 6.101, 12.387], [2.374, 3.759, 16.541], [6.819, 2.051, 13.115], [4.11, 3.427, 18.418]]}, "notes_on_the_results": {"known_limit": "Where our DFT code holds a lanthanide's 4f shell in the core, it uses pslibrary's PAW files with an added f projector. That projector was set by agreement with VASP, so a repeat in VASP isn't wholly independent. "}, "run_times": ["melt and quench of 2 cells with the learned potential PET-MAD, 64 runs (161 atoms): 2,638 to 6,477 s each on 4 vCPUs (AMD EPYC, Intel Xeon).", "r²SCAN relaxation in our DFT code, 128 runs (161 atoms): 132 to 972 s each on 16 vCPUs (AMD EPYC, Intel Xeon).", "HSE06 single point in our DFT code, 4 runs (161 atoms): 801 to 875 s each on 16 vCPUs (AMD EPYC, Intel Xeon)."]}